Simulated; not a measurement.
{"property": "XPS core-level shifts at a defect", "host": "β-Ga₂O₃", "formula": "Ga2O3", "space_group": "C2/m", "defect": "Li on a site of Ga next to Ti on a site of Ga", "symbol": "Li_Ga–Ti_Ga(-1)", "charge": -1, "series": ["Core-level shifts of Li in β-Ga₂O₃", "Core-level shifts of Ti in β-Ga₂O₃", "Core-level shifts of the host's atoms around a guest on a site of Ga next to Ti on a site of Ga in β-Ga₂O₃"], "method": "Every value is calculated by DFT, and not measured, in the plane-wave PAW program VASP 6.6.1. The cell has 170 sites, on a lattice from r²SCAN in our DFT code, with one mean-value k-point, a cutoff of 410 eV, a finer grid for the density than usual and the PAW files Ga_d_GW, Li_GW, O and Ti_sv. The start is the lowest state of this charge in an earlier search of many sites, shapes and spins, in r²SCAN and HSE06. Its relaxation is in the meta-GGA r²SCAN, as a closed shell. That state's bonds, charges and core levels are used to choose at most three atoms, within 5.5 Å of the defect. On that structure, r²SCAN, the screened hybrid HSE06 and the GGA PBEsol give each one's binding energy as the difference of two total energies (ΔSCF), without and with a whole core hole. Its electron leaves the cell, the valence electrons relax, and the atoms and the other core electrons are held. The hole has no spin, and there is no spin–orbit coupling. Such an energy holds a constant of the PAW file, so only its shift is given, from a reference in the same supercell. Our own code aligns each cell with the perfect one by its far atoms' core levels, and takes out the potential of a charged defect's images, as Kumagai and Oba's point charges (Phys. Rev. B 89, 195205) in the crystal's calculated static permittivity. Bader charges are from critic2, with the smooth valence density summed in the whole density's basins, so they can differ from all-electron ones. The warm-ups start from neutral atoms' density, which in a charged cell draws a harmless warning from VASP's mixer (BRMIX).", "definitions": "A positive shift is to a higher binding energy. It's that between two peaks of one sample, with one Fermi level, in the limit of few defects. A defect that moves the Fermi level also moves all the peaks together, which isn't counted. A charged defect's own potential is counted, with no screening by free carriers or by a nearby defect of the other sign. The initial-state part is from the Kohn–Sham core level in the ground state, and the screening part is the rest, which is negative where the electrons screen the hole better than at the reference. The final state is the one that an SCF with a closed shell reached, and there are no satellites, widths or intensities. Few atoms lie beside a dilute defect, so a shift doesn't show that its peak could be seen. A small v is a vacancy.", "lab_check": "This method missed its lab check, whose mark was a mean miss of 25%. On 36 shifts of a host's atom with one or two known bonds changed, r²SCAN's mean miss was 0.63 eV, or 56% of the measured shifts' mean size (59% in HSE06 and 52% in PBEsol). Of the 34 that were measured at 0.3 eV or more, it gave 33 the right sign and 1 almost no shift, but it gave the smaller shift of Si–H in silicon the wrong sign. All are lines of O, C, Si, Ge or As, so no metal's line was checked, and none was measured at a lone defect in a bulk crystal. They are of the same bond at a surface, at an interface or in a film, where its strain, screening and charge differ. Our shift was too large in 13 of the 14 where our defect was charged (mostly O–H), and too small in 15 of the 22 where it was neutral. On 6 shifts between two forms of a guest, mostly in heavily doped or implanted samples, r²SCAN's mean miss was 2.55 eV (89%), with every sign right. Most of that miss is from two shifts in SiO₂ between forms of opposite charge, which it made about 2.5 times too large.", "known_error": "In our tests in r²SCAN, a cell about twice as large moved 35 shifts at 16 charged defects by a mean 0.02 eV (1.5% of their mean size) and at most 0.08, and 12 shifts at 6 neutral ones by a mean 0.04 eV (6%) and at most 0.15, at a deep defect in silicon. A cutoff of 600 eV with harder PAW files for the light elements moved 20 shifts by a mean 0.01 eV (0.7%). Like atoms' core levels in the perfect cells differ by up to 0.04 eV, and mostly by under 0.01, so a shift of under 0.1 eV means little. Searching 61 defects again, with three times the random moves, found a lower state at 7 of their 183 stable charges (4%).", "lines": [{"line": "Li 1s", "atom": "Li1", "which": "the defect's own Li", "neighbours_in_r²SCAN": "6 O at 1.96 to 2.33 Å", "Bader_charge_in_r²SCAN_e": 0.87, "against": "the line of Li_Ga(-2) in the same crystal", "shift_eV": {"r²SCAN": 0.64, "HSE06": 0.64, "PBEsol": 0.62}, "agreement_between_methods": "The three methods agree on the sign. They span 0.02 eV, or 3% of their mean size.", "parts_in_r²SCAN_eV": {"initial_state": 0.64, "screening": 0.0}, "alignment_and_images_included_in_r²SCAN_eV": 0.34, "reference_sites_in_r²SCAN": [{"neighbours": "6 O at 1.98 to 2.26 Å", "Bader_charge_e": 0.87}]}, {"line": "Ti 2p", "atom": "Ti2", "which": "the defect's own Ti", "neighbours_in_r²SCAN": "6 O at 1.79 to 2.21 Å", "Bader_charge_in_r²SCAN_e": 2.32, "against": "the line of Ti_Ga(+1) in the same crystal", "note": "With the hole the lowest empty level lies only 0.19 eV in PBEsol above the highest filled one, at this k-point. So some charge may have fallen towards that hole, or another final state may lie close by, and this shift is less sure. With the hole in the reference the lowest empty level lies only 0.13 eV in PBEsol above the highest filled one, at this k-point. So some charge may have fallen towards that hole, or another final state may lie close by, and this shift is less sure.", "shift_eV": {"r²SCAN": -1.06, "PBEsol": -1.01}, "no_value": {"HSE06": "A run crashed, or passed its limit of time or memory."}, "agreement_between_methods": "The two methods agree on the sign. They span 0.05 eV, or 5% of their mean size.", "parts_in_r²SCAN_eV": {"initial_state": -1.22, "screening": 0.16}, "alignment_and_images_included_in_r²SCAN_eV": -0.67, "reference_sites_in_r²SCAN": [{"neighbours": "6 O at 1.88 to 2.10 Å", "Bader_charge_e": 2.35}]}, {"line": "O 1s", "atom": "O3", "which": "the O whose bonds the defect changes most, or one of several such, which is on or near a site of its own, 1.8 Å from the nearest part of the defect", "neighbours_in_r²SCAN": "1 Ti at 1.79 Å, 1 Ga at 1.84 Å and 1 Li at 2.21 Å", "Bader_charge_in_r²SCAN_e": -1.18, "against": "the line of O on the same kind of site in the perfect crystal", "shift_eV": {"r²SCAN": -0.44, "HSE06": -0.43, "PBEsol": -0.45}, "shift_from_the_mean_line_of_all_its_sites_eV": {"r²SCAN": -0.66, "HSE06": -0.66, "PBEsol": -0.67}, "agreement_between_methods": "The three methods agree on the sign. They span 0.02 eV, or 5% of their mean size.", "parts_in_r²SCAN_eV": {"initial_state": -0.13, "screening": -0.31}, "alignment_and_images_included_in_r²SCAN_eV": -0.35, "reference_sites_in_r²SCAN": [{"share": 0.33, "neighbours": "4 Ga at 1.87 to 2.08 Å", "Bader_charge_e": -1.31, "shift_from_the_mean_eV": 0.1}, {"share": 0.33, "neighbours": "3 Ga at 1.84 to 1.94 Å", "Bader_charge_e": -1.3, "shift_from_the_mean_eV": 0.12}, {"is_this_atom's": true, "share": 0.33, "neighbours": "3 Ga at 1.84 to 1.94 Å", "Bader_charge_e": -1.3, "shift_from_the_mean_eV": -0.22}]}], "structure_in_r²SCAN": {"shape": "One Li lies on a 6-fold site of Ga, with 6 O at 1.96 to 2.33 Å. One Ti lies on a 6-fold site of Ga, with 6 O at 1.79 to 2.21 Å. Those two atoms are 3.04 Å apart. The site of Ga that holds Li is of kind 2 of 2, which has 6 O at 1.94 to 2.07 Å in the perfect crystal. The site of Ga that holds Ti is of kind 2 of 2, which has 6 O at 1.94 to 2.07 Å in the perfect crystal.", "largest_force_eV_per_Å": 0.03, "triplet_above_the_closed_shell_at_this_structure_and_k_point_eV": 3.53, "nearest_and_most_shifted_atoms": {"columns": "atom, x, y and z (Å from the defect's middle), Bader charge (e), and initial-state shift (eV; Ga 2p, Li 1s, O 1s and Ti 2p) from its own site in the perfect crystal, or for one of the defect's own atoms from its reference", "rows": ["Li1 0.000 -1.520 0.014 +0.87 +0.64", "Ti2 0.000 1.520 -0.013 +2.32 -1.22", "O3 0.400 0.266 -1.221 -1.18 -0.13", "O4 -0.159 0.282 1.480 -1.27 -0.63", "O5 -1.922 1.616 -0.311 -1.27 +0.04", "O6 -1.923 -1.401 -0.332 -1.30 -1.26", "O7 0.306 3.132 -1.118 -1.27 -0.03", "O8 0.486 -3.030 -1.172 -1.31 -1.37", "O9 1.908 1.665 0.690 -1.31 -0.28", "O10 1.929 -1.388 0.802 -1.31 -1.03", "O11 -0.154 -3.058 1.475 -1.31 -1.08", "O12 -0.165 3.181 1.430 -1.32 -0.35", "Ga13 0.007 -4.399 0.020 +1.99 -0.70", "Ga14 1.682 -2.911 2.090 +2.00 -0.58", "Ga15 1.715 0.071 2.112 +2.00 -0.44", "Ga16 -0.016 4.676 0.052 +2.00 -0.17", "Ga17 -2.873 -2.907 -0.593 +1.89 -0.58"]}, "references": {"Li_Ga(-2)": "One Li lies on a 6-fold site of Ga, with 6 O at 1.98 to 2.26 Å. The site of Ga that holds Li is of kind 2 of 2, which has 6 O at 1.94 to 2.07 Å in the perfect crystal.", "Ti_Ga(+1)": "One Ti lies on a 6-fold site of Ga, with 6 O at 1.88 to 2.10 Å. The site of Ga that holds Ti is of kind 2 of 2, which has 6 O at 1.94 to 2.08 Å in the perfect crystal."}, "primitive_cell_Å": ["0.0000 3.0398 0.0000", "-1.3888 0.0000 5.6410", "6.1283 -1.5199 0.0022"], "supercell_matrix": [[-2, -2, -1], [-4, 1, 0], [1, -1, -2]], "nearest_image_Å": 12.6}, "run_times": ["r²SCAN relaxation in VASP, with core levels and a triplet's single point, 3 runs (170 atoms): 1,409 to 1,975 s each on 16 vCPUs (AMD EPYC).", "r²SCAN relaxation of the perfect cell in VASP, with core levels (170 atoms): 1,010 s on 16 vCPUs (AMD EPYC).", "r²SCAN single point in VASP, and its Bader charges in critic2, 4 runs (170 atoms): 588 to 809 s each on 16 vCPUs (AMD EPYC, Intel Xeon).", "r²SCAN single points without a core hole and with each, in VASP, from a semilocal warm-up, 4 runs (170 atoms): 1,488 to 2,162 s each on 16 vCPUs (AMD EPYC, Intel Xeon).", "HSE06 single point without a core hole, in VASP, from a semilocal warm-up, 4 runs (170 atoms): 2,408 to 3,146 s each on 16 vCPUs (AMD EPYC, Intel Xeon).", "HSE06 single point with a core hole, in VASP, from a semilocal warm-up, 6 runs (170 atoms): 2,372 to 3,093 s each on 16 vCPUs (AMD EPYC, Intel Xeon).", "PBEsol single points without a core hole and with each, in VASP, from a semilocal warm-up, 4 runs (170 atoms): 421 to 2,808 s each on 16 vCPUs (AMD EPYC).", "PBEsol single point without a core hole, in VASP, from a semilocal warm-up (170 atoms): 371 s on 16 vCPUs (AMD EPYC).", "HSE06 single point in VASP, with no result as it passed its time limit: 25,204 s on 16 vCPUs (AMD EPYC)."]}